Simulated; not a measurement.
{"material": "amorphous SiO₂/largely crystalline HfO₂ with an oxide layer of 75% Sr and 25% Mg", "family": "dipole layers between amorphous silica and largely crystalline hafnia", "design": {"dopant": "Mg", "codopant": "Sr", "share": 75}, "added_cations_1e14_per_cm2": {"Mg": 1.81, "Sr": 5.44}, "method": "Learned potentials made this structure. NEP89 quenched the two films, and PET-MAD relaxed them, and then, with every mass set to 25 u, melted the middle of the stack at 5000 K, held it at 3200 K for 4.5 ps, cooled it to 1400 K in 9 ps and then to 100 K, and relaxed it. r²SCAN at 500 eV (PAW, Γ point, dipole correction) then relaxed it for up to 12 steps, towards 0.12 eV/Å. Atoms tagged 0 stayed where the potentials put them, and those tagged 2 moved as one body. The undoped stacks' and crystalline oxides' values were calculated beforehand in the DFT code, with the same PAW files. A threshold shift is the vacuum step of a blank, which is the same stack with a layer of HfO₂, less this stack's.", "check_against_measurements": "This method missed its check: for six elements, differences between mean shifts were 0.32 V off, where 0.25 was allowed and predicting no change gives 0.44. That supports a large change's direction, and not its size. The other quantities are unchecked. Measured with Sr alone, in other stacks: the most negative of five caps of unknown dose (Kirsch et al., Applied Physics Letters, 2008), whose shifts were 0.25 to 0.6 V in size (Sivasubramani et al., VLSI Symposium 2007).", "limits": "There is no silicon channel, gate metal or fixed charge, and the layer was put at the interface by hand. The potentials have no explicit long-range electrostatics. PET-MAD's energies favour large dipoles more than r²SCAN's do, so it probably exaggerates differences between layers. The slab's free faces can set its gap. The melt's height is fixed by an assumed volume for each oxide, which the added thickness mostly repeats.", "note": "This is one small glass. Its step scatters from glass to glass by 0.6 to 1.2 V, depending on the layer, so only the mean of many is a prediction. A state's shares are as the DFT code divides it among the atoms, and another division would give other shares.", "zero_of_the_shifts": "The blank only adds HfO₂ to HfO₂, which should shift nothing, yet its vacuum step lies 0.26 ± 0.05 V from that of the stack with no layer, for an unknown cause. So the zero of these shifts is unsure by about that much, and those from the blank were mostly more negative than the measured ones.", "threshold_shift_of_all_cells_V": {"mean": -1.016, "standard_error": 0.078, "cells": 127, "mean_from_the_stack_with_no_layer": -0.744}, "r2SCAN": {"vacuum_step_hafnia_less_silica_eV": 0.134, "slab_gap_eV": 3.579, "highest_filled_state_shares": {"O": 0.95, "Si": 0.0, "Hf": 0.05, "Mg": 0.0, "Sr": 0.0}, "lowest_empty_state_shares": {"O": 0.64, "Si": 0.29, "Hf": 0.0, "Mg": 0.04, "Sr": 0.04}, "threshold_shift_V": -1.774, "largest_force_left_eV_per_angstrom": 0.112, "dopants": {"Mg": {"effective_coordination_number": 3.5, "oxygen_bond_angstrom": 2.045, "share_of_its_oxygens_on_Si": 0.5, "share_of_its_oxygens_on_Hf": 0.5}, "Sr": {"effective_coordination_number": 5.16, "oxygen_bond_angstrom": 2.55, "share_of_its_oxygens_on_Si": 0.54, "share_of_its_oxygens_on_Hf": 0.5}}, "Si_O_Si_bridges": 43, "oxygens_on_one_Si": 10, "O_O_bonds": 0}, "HSE06_on_that_structure": {"vacuum_step_hafnia_less_silica_eV": 0.033, "slab_gap_eV": 4.605}, "structure_from_the_learned_potentials": {"cell_angstrom": [10.5, 10.5, 29.0], "elements": "O O Si O Si O Si O O O O Si O Si O O Si O O O O O O Si O O O O Si O O O Si Si Si O O Si O O Si O Si O O Si Si O O Si O Si Si O Si Si O O O O O O O O O O O Si O O Si Si O O Hf Hf O O O Hf Hf O O O O Hf Hf O Hf O Hf Hf O O O O O O O Hf Hf O O O O O O O O O Hf Hf O O O Hf Hf O O Hf O Hf O O O O Hf O Hf Hf O Hf Hf O O O O O Hf O Hf O O O O Mg O O O Sr Sr Mg Sr Sr Sr Sr O O O O", "tags": "0000110011101101010100000011000010000101101100111010111101000110010010101112212211121221222121112122111121111221121212222122211122211222121212211111111111111111", "positions_angstrom": [[2.664, 7.051, 7.584], [5.564, 3.476, 8.056], [6.219, 0.589, 7.086], [2.446, 10.055, 8.996], [4.82, 3.347, 12.042], [7.513, 9.971, 10.329], [6.163, 3.412, 6.555], [1.375, 8.033, 5.552], [1.276, 3.265, 17.426], [6.987, 6.942, 10.271], [10.397, 7.049, 15.014], [8.824, 4.387, 7.373], [3.84, 4.764, 12.3], [7.749, 2.42, 11.867], [7.292, 1.156, 8.198], [9.294, 2.858, 12.325], [5.41, 6.345, 6.062], [4.153, 7.25, 9.83], [6.736, 7.254, 5.752], [0.048, 7.561, 12.451], [0.376, 8.959, 7.803], [8.032, 5.595, 8.053], [9.531, 3.603, 8.614], [0.558, 3.048, 8.636], [3.46, 4.846, 8.634], [6.916, 9.828, 6.351], [7.292, 0.959, 12.562], [8.052, 2.037, 10.331], [0.179, 8.973, 6.205], [4.008, 6.889, 5.368], [3.392, 2.081, 8.656], [5.607, 4.732, 5.738], [0.426, 2.644, 11.821], [7.649, 8.38, 6.543], [3.836, 6.4, 8.511], [9.908, 4.815, 6.233], [5.872, 1.86, 6.089], [3.256, 8.738, 15.219], [5.21, 6.528, 7.66], [0.941, 8.641, 10.356], [0.9, 7.384, 13.843], [7.77, 8.082, 8.154], [2.204, 5.171, 12.291], [9.631, 6.796, 9.917], [9.162, 8.438, 5.906], [3.307, 0.58, 8.033], [8.134, 6.799, 9.181], [4.34, 9.504, 14.331], [6.526, 3.492, 12.148], [0.934, 4.253, 6.127], [0.87, 1.258, 12.461], [4.21, 3.451, 8.92], [8.251, 0.67, 9.488], [1.558, 6.029, 11.005], [0.742, 9.71, 9.161], [6.877, 9.93, 11.895], [0.987, 2.714, 5.506], [4.625, 3.234, 10.45], [1.383, 4.032, 7.657], [1.86, 5.415, 5.494], [4.829, 0.07, 7.782], [0.823, 2.818, 10.218], [9.836, 0.113, 9.466], [2.594, 0.757, 6.578], [7.766, 3.491, 6.574], [3.038, 9.386, 16.692], [0.278, 0.039, 5.698], [2.464, 6.873, 5.964], [5.348, 9.551, 11.418], [0.528, 1.597, 7.887], [0.388, 7.205, 10.893], [1.073, 1.298, 6.357], [7.988, 2.688, 15.252], [7.633, 10.242, 19.523], [9.092, 5.292, 19.433], [2.341, 8.753, 23.212], [0.871, 8.756, 21.818], [4.268, 1.504, 16.926], [8.842, 8.764, 21.611], [2.343, 1.751, 23.211], [0.751, 8.714, 19.291], [0.144, 0.11, 19.921], [4.802, 6.913, 19.902], [1.196, 0.005, 23.632], [3.484, 4.28, 15.796], [2.342, 5.249, 23.209], [10.259, 3.503, 22.096], [5.159, 0.492, 19.942], [7.596, 5.255, 23.196], [3.64, 7.002, 23.581], [5.005, 7.004, 22.106], [6.803, 1.738, 19.738], [3.639, 0.002, 23.587], [5.372, 3.294, 20.01], [10.372, 9.246, 17.66], [7.386, 8.826, 12.911], [8.842, 1.754, 21.614], [5.379, 6.591, 17.52], [0.874, 5.252, 21.813], [5.003, 0.004, 22.108], [6.712, 8.396, 19.273], [3.541, 7.18, 15.804], [7.373, 6.392, 19.483], [9.587, 1.699, 17.659], [3.588, 8.758, 21.626], [1.889, 8.674, 14.208], [10.222, 6.983, 19.945], [6.207, 4.262, 17.093], [9.289, 4.898, 17.474], [6.118, 8.755, 21.812], [5.006, 3.503, 22.105], [5.052, 5.535, 15.88], [10.39, 3.644, 19.962], [6.12, 1.752, 21.819], [1.972, 6.868, 18.532], [10.261, 7.004, 22.094], [3.714, 7.744, 17.937], [8.893, 7.007, 23.564], [6.449, 0.002, 23.63], [7.595, 8.755, 23.197], [8.846, 5.256, 21.611], [5.821, 5.053, 19.039], [1.195, 3.504, 23.632], [8.891, 0.006, 23.574], [3.592, 1.75, 21.625], [2.669, 9.25, 19.148], [3.23, 3.151, 17.439], [8.195, 10.27, 15.705], [7.597, 1.753, 23.201], [10.257, 0.006, 22.099], [3.64, 3.499, 23.581], [8.627, 10.27, 17.633], [0.554, 2.011, 19.015], [6.12, 5.255, 21.811], [6.45, 3.507, 23.627], [1.198, 7.001, 23.627], [3.749, 4.687, 18.593], [8.89, 3.505, 23.567], [3.869, 0.227, 18.444], [3.592, 5.25, 21.625], [8.062, 3.234, 17.092], [0.874, 1.755, 21.816], [6.451, 7.006, 23.625], [2.534, 1.674, 18.934], [5.201, 9.13, 18.179], [5.737, 8.423, 9.698], [1.264, 3.875, 12.503], [7.772, 8.394, 17.664], [1.989, 6.158, 13.57], [1.049, 5.533, 16.52], [8.026, 7.837, 15.181], [2.768, 5.695, 19.921], [5.965, 1.062, 15.184], [9.618, 1.194, 14.447], [5.632, 6.992, 12.342], [3.175, 0.075, 12.4], [6.186, 6.219, 14.493], [4.384, 2.117, 12.928], [6.996, 1.546, 17.748], [7.691, 3.706, 19.276]]}, "structure_after_r2SCAN": {"cell_angstrom": [10.5, 10.5, 29.0], "elements": "O O Si O Si O Si O O O O Si O Si O O Si O O O O O O Si O O O O Si O O O Si Si Si O O Si O O Si O Si O O Si Si O O Si O Si Si O Si Si O O O O O O O O O O O Si O O Si Si O O Hf Hf O O O Hf Hf O O O O Hf Hf O Hf O Hf Hf O O O O O O O Hf Hf O O O O O O O O O Hf Hf O O O Hf Hf O O Hf O Hf O O O O Hf O Hf Hf O Hf Hf O O O O O Hf O Hf O O O O Mg O O O Sr Sr Mg Sr Sr Sr Sr O O O O", "tags": "0000110011101101010100000011000010000101101100111010111101000110010010101112212211121221222121112122111121111221121212222122211122211222121212211111111111111111", "positions_angstrom": [[2.664, 7.051, 7.584], [5.564, 3.476, 8.056], [6.219, 0.589, 7.086], [2.446, 10.055, 8.996], [4.8, 3.356, 12.035], [7.561, 9.945, 10.292], [6.163, 3.412, 6.555], [1.375, 8.033, 5.552], [1.173, 3.281, 17.149], [6.96, 6.944, 10.252], [10.134, 6.948, 14.833], [8.824, 4.387, 7.373], [3.762, 4.748, 12.278], [7.726, 2.415, 11.869], [7.292, 1.156, 8.198], [9.282, 2.83, 12.299], [5.41, 6.345, 6.062], [4.146, 7.27, 9.812], [6.736, 7.254, 5.752], [-0.14, 7.482, 12.297], [0.376, 8.959, 7.803], [8.032, 5.595, 8.053], [9.531, 3.603, 8.614], [0.558, 3.048, 8.636], [3.46, 4.846, 8.634], [6.916, 9.828, 6.351], [7.22, 0.948, 12.481], [8.056, 2.035, 10.324], [0.179, 8.973, 6.205], [4.008, 6.889, 5.368], [3.392, 2.081, 8.656], [5.607, 4.732, 5.738], [0.392, 2.606, 11.798], [7.649, 8.38, 6.543], [3.836, 6.4, 8.511], [9.908, 4.815, 6.233], [5.872, 1.86, 6.089], [3.051, 8.526, 14.936], [5.21, 6.528, 7.66], [0.953, 8.599, 10.324], [0.657, 7.334, 13.706], [7.77, 8.082, 8.154], [2.13, 5.134, 12.252], [9.638, 6.767, 9.791], [9.162, 8.438, 5.906], [3.307, 0.58, 8.033], [8.108, 6.791, 9.177], [4.139, 8.976, 13.851], [6.498, 3.482, 12.116], [0.934, 4.253, 6.127], [0.842, 1.204, 12.389], [4.21, 3.451, 8.92], [8.268, 0.673, 9.489], [1.523, 5.979, 10.934], [0.742, 9.7, 9.166], [6.811, 9.952, 11.798], [0.987, 2.714, 5.506], [4.612, 3.252, 10.442], [1.383, 4.032, 7.657], [1.86, 5.415, 5.494], [4.829, 0.07, 7.782], [0.833, 2.809, 10.203], [9.862, 0.123, 9.469], [2.594, 0.757, 6.578], [7.766, 3.491, 6.574], [2.997, 9.366, 16.303], [0.278, 0.039, 5.698], [2.464, 6.873, 5.964], [5.302, 9.675, 11.211], [0.528, 1.597, 7.887], [0.358, 7.154, 10.798], [1.073, 1.298, 6.357], [7.867, 2.682, 14.902], [7.394, 10.327, 19.22], [8.833, 5.321, 19.008], [2.021, 8.776, 22.762], [0.551, 8.779, 21.368], [4.145, 1.5, 16.583], [8.522, 8.787, 21.161], [2.023, 1.774, 22.761], [0.551, 8.674, 18.878], [-0.2, 0.11, 19.449], [4.673, 7.007, 19.517], [0.876, 0.027, 23.182], [3.283, 4.14, 15.49], [2.022, 5.272, 22.759], [9.939, 3.525, 21.646], [4.898, 0.47, 19.517], [7.276, 5.277, 22.746], [3.32, 7.025, 23.132], [4.685, 7.026, 21.656], [6.534, 1.742, 19.341], [3.319, 0.025, 23.137], [5.013, 3.287, 19.511], [10.264, 9.25, 17.224], [7.19, 8.825, 12.835], [8.522, 1.776, 21.164], [5.273, 6.559, 17.154], [0.554, 5.275, 21.363], [4.683, 0.026, 21.659], [6.505, 8.44, 19.015], [3.235, 7.007, 15.624], [7.149, 6.41, 19.12], [9.472, 1.737, 17.205], [3.268, 8.78, 21.176], [1.598, 8.629, 14.083], [9.945, 6.983, 19.528], [5.942, 4.169, 16.775], [9.054, 4.913, 17.068], [5.797, 8.777, 21.363], [4.686, 3.525, 21.656], [4.815, 5.456, 15.582], [10.249, 3.718, 19.524], [5.8, 1.774, 21.369], [1.672, 6.848, 18.253], [9.941, 7.026, 21.645], [3.544, 7.584, 17.757], [8.572, 7.029, 23.114], [6.129, 0.024, 23.181], [7.274, 8.778, 22.748], [8.525, 5.278, 21.161], [5.589, 5.104, 18.71], [0.875, 3.526, 23.183], [8.571, 0.029, 23.124], [3.272, 1.773, 21.175], [2.453, 9.189, 18.738], [3.145, 3.137, 17.205], [8.068, 10.244, 15.486], [7.277, 1.775, 22.752], [9.937, 0.029, 21.649], [3.32, 3.522, 23.132], [8.509, 10.276, 17.411], [0.378, 2.01, 18.635], [5.8, 5.277, 21.362], [6.13, 3.53, 23.177], [0.878, 7.024, 23.177], [3.462, 4.895, 18.21], [8.57, 3.528, 23.117], [3.665, 0.13, 17.976], [3.271, 5.272, 21.176], [7.852, 3.253, 16.729], [0.553, 1.777, 21.367], [6.131, 7.028, 23.176], [2.321, 1.567, 18.524], [5.027, 9.052, 17.83], [5.76, 8.422, 9.631], [1.215, 3.832, 12.49], [7.684, 8.418, 17.481], [1.806, 6.139, 13.486], [0.959, 5.464, 16.18], [7.825, 7.761, 15.076], [2.048, 5.393, 19.566], [5.952, 1.046, 14.951], [9.682, 1.162, 14.497], [5.334, 7.189, 12.3], [3.119, 0.075, 12.23], [5.999, 6.102, 14.244], [4.356, 2.094, 12.874], [6.874, 1.535, 17.374], [7.449, 3.717, 18.934]]}, "run_times": ["melt and quench of 2 cells with the learned potential PET-MAD, 64 runs (160 atoms): 2,063 to 6,401 s each on 4 vCPUs (AMD EPYC, Intel Xeon).", "r²SCAN relaxation, 127 runs (160 atoms): 87 to 799 s each on 16 vCPUs (AMD EPYC, Intel Xeon).", "HSE06 single point, 4 runs (160 atoms): 402 to 529 s each on 16 vCPUs (AMD EPYC)."]}